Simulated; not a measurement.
{"formula": "Mg2NF", "space_group": "I4_1/amd", "property": "point defect", "of": {"defect": "interstitial H"}, "method": {"name": "HSE06 supercell at one k-point, with the atoms held where r²SCAN left them after a search in PBEsol, and corrected for its size", "program": "VASP 6.6.1, with our DFT code for the band gap and the permittivities, and pydefect 0.10.1 for the correction", "known_error": "Hydrogen's levels were 0.09 eV from measured ones on average in eight semiconductors, though in wide gaps it came out deep where a shallow state is also seen."}, "notes": ["Charges from +1 to −1 were calculated, in a supercell of 72 atoms whose images lie 10.1 Å apart. There, at one mean-value k-point, away from Γ, VASP relaxed ten defect structures with PBEsol, and then, with r²SCAN, the best at each charge that the defect held. A relaxation stops, often at its first step in the second functional, once it is predicted to gain under 4 meV more in the first or 8 meV in the second, and that gain is counted. One that runs out of steps may have up to 50 meV left. The size correction (after Kumagai and Oba) uses a static permittivity of 9.0 to 12.5 by axis.", "Only its likeliest places were calculated, so a lower one may have been missed. Only the nearest neighbours are listed, so longer bonds may be left out.", "The remaining notes are on the crystal's structure and ground state.", "The gap in r²SCAN is typically 20 to 30% too narrow, by our tests."], "caution": "Some of these results are doubtful; see the notes after them.", "structure": {"origin_choice": 2, "cell": {"a": 4.173, "c": 10.054}, "sites": [["Mg", "8e", 0, 0.25, 0.0874], ["N", "4a", 0, 0.75, 0.125], ["F", "4b", 0, 0.25, 0.375]], "relaxed_in": "r²SCAN", "starting_structure": "a calculated one from the Materials Project"}, "values": {"host_band_gap_eV": 3.6, "stable_charges": [1, -1], "transition_levels": [{"charges": "+1/-1", "above_valence_band_eV": 2.54, "below_conduction_band_eV": 1.06}]}, "ground_state": {"method": "r²SCAN", "program": "our DFT code", "energy_above_hull_meV_per_atom": 4, "magnetic_order": "none"}, "notes_on_the_results": {"notes": ["VASP then ran HSE06 on three of the defect's structures and on the perfect cell, with the atoms held. Those are the states that were stable in r²SCAN or might become so, and the hybrid hasn't tested any other charge. The valence-band top is the perfect cell's highest level, moved by r²SCAN's step from its k-point to the true top, and the gap of 3.6 eV is HSE06's by our DFT code.", "As the Fermi level rises through the gap, the defect's charge goes from +1 to −1. (+1/−1) lies 2.54 eV above the valence-band top and 1.06 eV below the conduction-band bottom. It takes more than one electron at once (negative U), and there the charge 0 lies 1.02 eV higher by a hydrogen-like estimate.", "Counting from the valence-band top, the study from r²SCAN's energies, in the same gap, has (+1/−1) at 2.52 eV.", "At a charge of +1, it has 1 N at 1.01 Å. At a charge of −1, it has 4 Mg at 1.92 to 2.31 Å and 2 F at 2.20 to 2.29 Å, and 2 F atoms have moved 0.6 to 0.8 Å away from it.", "HSE06 often makes so wide a gap too narrow, by a few tenths of an eV or, in the widest, by over 2 eV, so levels may lie further from one edge or both than is given, and one just inside the true gap may be missed."]}, "run_times": {"this_property": ["Our DFT code, r²SCAN single point (8 atoms, 128 k-points): 5 s on 4 vCPUs (AMD EPYC).", "Our DFT code, HSE06 single point with band energies (8 atoms, 147 k-points, bands at 2 k-points): 20 s on 16 vCPUs (AMD EPYC).", "Our DFT code, r²SCAN single point with band energies (8 atoms, 243 k-points, bands at 4 k-points): 4 s on 4 vCPUs (AMD EPYC).", "Our DFT code, r²SCAN DFPT Γ-point phonons, permittivity and Born charges with their ground state (8 atoms, 200 k-points, further k-points of its own for the field's response): 12 s on 16 vCPUs (AMD EPYC).", "pydefect, finite-size charge corrections, 12 runs: 2 to 4 s each on 4 vCPUs, summing to 32 s.", "Its runs, timed or not, include those on the perfect crystal, and the semilocal search for the defect's structures."]}}